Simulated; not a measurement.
{"formula": "ScHf2ZnN", "space_group": "P4/mmm", "property": "plasma frequency and Fermi velocity", "method": {"name": "r²SCAN", "program": "The DFT code and BoltzTraP2 26.3.1", "known_error": "In our tests on 28 metals, its plasma frequencies missed the measured ones by 13% in the median and were mostly too high, most of all in the magnets Fe and FeSn, at 1.7 and 2.6 times the measured."}, "notes": ["BoltzTraP2 interpolated the bands from 231 irreducible k-points. The sums over the Fermi surface are at 300 K, without spin–orbit coupling. The plasma frequency is Drude's, unscreened. All electrons are taken to have one mean free path λ, which isn't calculated. Correlations that make electrons heavier are left out."], "values": {"plasma_frequency_eV": 4.01, "rms_fermi_velocity_1e5_m_per_s": 4.98, "resistivity_times_mean_free_path_1e-16_ohm_m2": 15.4, "lowest_plasma_frequency_eV": 4.0, "highest_plasma_frequency_eV": 4.02, "resistivity_times_mean_free_path_along_best_axis_1e-16_ohm_m2": 15.4, "resistivity_times_mean_free_path_along_worst_axis_1e-16_ohm_m2": 15.5}, "structure": {"cell": {"a": 4.372, "c": 4.349}, "sites": [["Sc", "1a", 0, 0, 0], ["Hf", "2e", 0, 0.5, 0.5], ["Zn", "1c", 0.5, 0.5, 0], ["N", "1b", 0, 0, 0.5]], "relaxed_in": "r²SCAN", "starting_structure": "a calculated one from the Alexandria database"}, "ground_state": {"method": "r²SCAN", "program": "dft", "energy_above_hull_meV_per_atom": 107, "magnetic_order": "none"}, "notes_on_the_results": {"notes": ["The plasma frequency is 4.02 eV in the ab plane and 4.00 along c, with a root mean square of 4.01. On their own k-mesh, these sums have 0.41 states per eV and atom at the Fermi level.", "The resistivity times λ is 15.5 × 10⁻¹⁶ Ω m² in the ab plane and 15.4 along c, with a harmonic mean of 15.4."]}, "run_times": {"this_property": ["r²SCAN single point with band energies, 3 runs (5 atoms, 588 k-points): from 11 s (bands at 100 k-points) to 18 s (bands at 320 k-points) on 4 vCPUs (Intel Xeon), summing to 43 s.", "BoltzTraP2, band interpolation and Boltzmann transport, 2 runs (5 atoms, 2 bands): 4 s (100 irreducible k-points) and 4 s (231 irreducible k-points) on 4 vCPUs (AMD EPYC).", "Together these used 3.4 vCPU-minutes."]}}